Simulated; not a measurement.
{"film": "amorphous In–Zn oxide (In:Zn = 2:1)", "defect": "none", "method": "Plane-wave PAW DFT in VASP 6.6.1, with the potentials In_d, Ga_d_GW, Zn, O and H, at 450 eV, in a periodic amorphous cell of about 72 metal atoms, made self-consistent at the one k-point (¼, ¼, ¼). Each run begins with a rough one in PBEsol, which in a charged cell gives a BRMIX warning, as it starts from neutral atoms. Every run is a single point at a structure that r²SCAN relaxed in our DFT code, in a cell that a learned potential had quenched. r²SCAN and LAK are meta-GGAs, and HSE06 is a screened hybrid. A shift is a core electron's binding energy, as XPS sees it, less its element's mean in the perfect cell. An initial-state shift has no hole, and is that of the depth of r²SCAN's 1s level, for the metals too. A shift with the hole comes from the cost in total energy of taking an electron from one atom's O 1s, In 3d, Ga 2p or Zn 2p shell and out of the cell, while the valence electrons relax, without spin, and the atoms and the other core electrons are held. That cost less the 1s level's depth is set against its mean over eight O, or two atoms of that metal, drawn at random from the perfect cell, and the difference is added to the initial-state shift. So a cell's drawn atoms of one element have the same mean shift in every method, and the methods' agreement on the metals is partly by construction. The crystals were relaxed in r²SCAN in VASP, and then run likewise. In, Ga and Zn count as bonded to O within 2.65, 2.35 and 2.5 Å, and to H within 2.45, 2.2 and 2.25, and H to O within 1.3.", "film's_making": "The film is modelled by 8 cubic, periodic and stoichiometric cells of 168 atoms, with no surface and no hydrogen of their own. A learned potential cooled each from a melt, at 30 K/ps from 1,900 to 700 K, at no pressure. Most compositions were cooled more slowly, but those like this one then tend to crystallise. r²SCAN relaxed the cells to zero pressure, though a cube keeps a shear stress of about 1 GPa, and aged them: it put a vacancy (neutral, and +2) or a proton at each O, or a hydride beside each metal atom, relaxed, undid that and relaxed again, and kept any form that was over 0.04 eV lower with no O–O or metal–metal bond. A wider search can still find lower ones. A sputtered or ALD film isn't made so, and its structure may differ.", "known_errors": "An initial-state shift can have the wrong sign beside a defect: in our first 450 or so defects, r²SCAN's hole added 0.4 to 1.0 eV at a hydroxyl, and took 0.3 to 1.0 eV from a metal with trapped electrons, 0.2 ± 0.1 from a hydride's metal and 0.1 ± 0.2 from an O beside a vacancy. Beside a charged defect that was alone, with no free carriers, the shifts would be roughly 0.2 eV higher for each positive charge and lower for each negative one, which can be 100% of them, and that isn't added. The few drawn atoms leave the zero of the shifts with a hole unsure by about 0.04 eV, or 8% of a shift of 0.5 eV. In five defects' cells, a cutoff of 600 eV or four k-points moved r²SCAN's shifts by at most 0.01 eV, or 2% of their mean size. Between gases, such shifts were within about 5% of those of PySCF with all electrons, though each metal had only two or three gases. No larger cell was tried, and no second code has repeated a film.", "lab_check": "Against hydroxyls' measured O 1s shifts in eight crystalline hydroxides and oxyhydroxides, r²SCAN's were 14% (0.16 eV) off on average, mostly too small, which passes our bar of 25%. LAK's and HSE06's were 12% off. In amorphous InGaZnO₄, ZnGa₂O₄ and ZnAl₂O₄, seven separations of O 1s from a metal's line, less the same in that metal's own oxide, were 92% (0.23 eV) off in r²SCAN, which misses that bar, though the sources themselves scatter by 0.1 to 0.3 eV. The shifts of metal–metal bonds in GaSe and InSe had the right sign and were 33% too small, but are too few for a test. No shift at a vacancy or a hydride was checked.", "series": "XPS shifts: perfect cells of amorphous In–Zn oxide (In:Zn = 2:1)", "cell": {"name": "cell 4", "atoms": "In48 Zn24 O96", "side_Å": 13.02, "film's_density_g/cm³": 6.48}, "atoms": [{"line": "In 3d of atom 0", "neighbours": "O at 2.12, 2.12, 2.16, 2.17, 2.18 and 2.26 Å; nearest metal In at 3.10 Å", "initial-state_shift_in_r²SCAN_eV": -0.36, "shift_with_the_hole_eV": {"r²SCAN": -0.32, "LAK": -0.33, "HSE06": -0.32}}, {"line": "In 3d of atom 44", "neighbours": "O at 2.12, 2.14, 2.15, 2.18, 2.22 and 2.37 Å; nearest metal Zn at 2.88 Å", "initial-state_shift_in_r²SCAN_eV": -0.19, "shift_with_the_hole_eV": {"r²SCAN": -0.23, "LAK": -0.23, "HSE06": -0.23}}, {"line": "Zn 2p of atom 56", "neighbours": "O at 1.99, 2.06, 2.08, 2.10 and 2.27 Å; nearest metal In at 2.82 Å", "initial-state_shift_in_r²SCAN_eV": -0.19, "shift_with_the_hole_eV": {"r²SCAN": -0.12, "LAK": -0.11, "HSE06": -0.11}}, {"line": "Zn 2p of atom 59", "neighbours": "O at 1.95, 1.96, 2.01 and 2.07 Å; nearest metal Zn at 2.89 Å", "initial-state_shift_in_r²SCAN_eV": 0.0, "shift_with_the_hole_eV": {"r²SCAN": -0.07, "LAK": -0.08, "HSE06": -0.09}}, {"line": "O 1s of atom 79", "neighbours_(and_how_many_O_each_metal_has)": "Zn at 1.98 Å (4 O), In at 2.11 Å (5 O), In at 2.16 Å (5 O), In at 2.22 Å (5 O)", "initial-state_shift_in_r²SCAN_eV": 0.52, "shift_with_the_hole_eV": {"r²SCAN": 0.57, "LAK": 0.58, "HSE06": 0.59}}, {"line": "O 1s of atom 84", "neighbours_(and_how_many_O_each_metal_has)": "Zn at 2.02 Å (4 O), In at 2.17 Å (5 O), In at 2.20 Å (5 O), In at 2.43 Å (6 O)", "initial-state_shift_in_r²SCAN_eV": -0.21, "shift_with_the_hole_eV": {"r²SCAN": -0.35, "LAK": -0.34, "HSE06": -0.36}}, {"line": "O 1s of atom 89", "neighbours_(and_how_many_O_each_metal_has)": "In at 2.11 Å (6 O), In at 2.11 Å (5 O), In at 2.20 Å (6 O)", "initial-state_shift_in_r²SCAN_eV": 0.11, "shift_with_the_hole_eV": {"r²SCAN": 0.03, "LAK": 0.05, "HSE06": 0.04}}, {"line": "O 1s of atom 109", "neighbours_(and_how_many_O_each_metal_has)": "In at 2.08 Å (5 O), In at 2.15 Å (6 O), In at 2.19 Å (6 O), In at 2.23 Å (6 O)", "initial-state_shift_in_r²SCAN_eV": -0.04, "shift_with_the_hole_eV": {"r²SCAN": 0.06, "LAK": 0.06, "HSE06": 0.08}}, {"line": "O 1s of atom 124", "neighbours_(and_how_many_O_each_metal_has)": "Zn at 1.92 Å (4 O), In at 2.07 Å (6 O), In at 2.09 Å (5 O)", "initial-state_shift_in_r²SCAN_eV": -0.66, "shift_with_the_hole_eV": {"r²SCAN": -0.58, "LAK": -0.59, "HSE06": -0.6}}, {"line": "O 1s of atom 138", "neighbours_(and_how_many_O_each_metal_has)": "Zn at 2.03 Å (4 O), In at 2.17 Å (5 O), In at 2.18 Å (5 O), In at 2.31 Å (5 O)", "initial-state_shift_in_r²SCAN_eV": 0.6, "shift_with_the_hole_eV": {"r²SCAN": 0.55, "LAK": 0.57, "HSE06": 0.58}}, {"line": "O 1s of atom 155", "neighbours_(and_how_many_O_each_metal_has)": "In at 2.08 Å (6 O), In at 2.12 Å (5 O), In at 2.14 Å (5 O)", "initial-state_shift_in_r²SCAN_eV": -0.64, "shift_with_the_hole_eV": {"r²SCAN": -0.65, "LAK": -0.63, "HSE06": -0.66}}, {"line": "O 1s of atom 157", "neighbours_(and_how_many_O_each_metal_has)": "Zn at 1.98 Å (4 O), In at 2.10 Å (6 O), Zn at 2.11 Å (5 O), In at 2.15 Å (7 O)", "initial-state_shift_in_r²SCAN_eV": -0.26, "shift_with_the_hole_eV": {"r²SCAN": -0.23, "LAK": -0.28, "HSE06": -0.25}}], "initial-state_shifts_of_all_its_atoms_in_r²SCAN_eV": {"In": {"atoms": 48, "standard_deviation": 0.22, "least": -0.7, "most": 0.42, "mean_by_neighbours,_where_three_or_more_have_them": {"the 25 with 5 O": 0.04, "the 20 with 6 O": -0.07}}, "Zn": {"atoms": 24, "standard_deviation": 0.23, "least": -0.5, "most": 0.34, "mean_by_neighbours,_where_three_or_more_have_them": {"the 16 with 4 O": -0.02, "the 8 with 5 O": 0.04}}, "O": {"atoms": 96, "standard_deviation": 0.29, "least": -0.79, "most": 0.6, "mean_by_neighbours,_where_three_or_more_have_them": {"the 13 with In2Zn": -0.21, "the 16 with In2Zn2": -0.01, "the 10 with In3": -0.19, "the 22 with In3Zn": 0.09, "the 21 with In4": 0.18, "the 8 with InZn3": -0.06}}}, "mean_binding_energy_of_O_1s_less_a_metal_line's,_less_the_same_in_its_crystalline_oxide_eV": {"In 3d, against In₂O₃": {"r²SCAN": -0.18, "LAK": -0.19, "HSE06": -0.18}, "Zn 2p, against ZnO": {"r²SCAN": -0.56, "LAK": -0.57, "HSE06": -0.49}}, "mean_seconds_for_one_hole_on_16_vCPUs,_with_the_last_two_starting_from_r²SCAN's_orbitals": {"the start in PBEsol": 253, "r²SCAN": 501, "LAK": 607, "HSE06": 2350}, "run_times": ["r²SCAN ground state, with core levels and field gradients, in VASP (168 atoms): 707 s on 16 vCPUs (AMD EPYC).", "single points with a core hole in r²SCAN, then LAK, then HSE06, in VASP, 12 runs (168 atoms): 1,881 to 6,060 s each on 16 vCPUs (AMD EPYC, Intel Xeon).", "LAK ground state, with core levels and field gradients, in VASP (168 atoms): 789 s on 16 vCPUs (Intel Xeon).", "HSE06 ground state, with core levels and field gradients, in VASP (168 atoms): 2,720 s on 16 vCPUs (Intel Xeon)."]}